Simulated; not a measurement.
{"step": "SiClF2* → SiClF* + F*", "face": "MnP-type RhSi(011)", "about": "Part of a network of reactions for the thermal atomic layer deposition of RhSi on itself. The slab was cut from the crystal at rev-vdW-DF2's lattice (a = 5.570, b = 3.107, c = 6.393 Å), and is 7.0 Å thick, with its lowest 50% of atoms held and Si outermost. In rev-vdW-DF2 it had the lowest surface energy of 38 endings of 9 low-index faces that aren't polar, each in its smallest cell, at chemical potentials midway between those of the film's equilibria with its two neighbouring solids. In rev-vdW-DF2's tests of this slab with Cl, CO and an adatom, a finer k-mesh than the energies' moved an energy of adsorption by up to 0.02 eV (1.2%), and more held layers by 0.05 eV (3.8%), where the percentages are of those energies' mean size. The film is taken to be this form of the crystal, though it may grow in another, or be amorphous.", "method": "Plane-wave PAW DFT in our DFT code. rev-vdW-DF2 made the structures and vibrations, from starts that learned potentials proposed, and r²SCAN+rVV10, optB88-vdW and RPBE are single points on those structures. optB88-vdW is close kin to rev-vdW-DF2, so their agreement shows little, and RPBE has no dispersion, so it binds large fragments too weakly. A star marks what is adsorbed. Each fragment is alone in its cell on a clean face, where a film that grows is crowded and rough. Energies are electronic, with no zero-point energy unless they say so. The slab is Rh48Si48, with its lowest 48 atoms held, in a cell of 1.58 nm² by 22.5 Å, with a dipole correction. Its k-mesh is 2×2 shifted for structures and 2×2 shifted for energies, which are extrapolated from a Gaussian smearing of 0.2 eV. Each energy had a search for lower electronic states. rev-vdW-DF2's also tested for a magnet, and the other methods have spin only where it found one. Wavenumbers are with the slab held still, so by the reduced mass the stretch of a bond to one of its atoms is too low, by up to about half where that atom is much the lighter. Reactants and products are each at their lowest found, and apart, from runs that aren't among those timed here. Atoms count as bonded within 1.22 times the sum of their covalent radii plus 0.1 Å, and hollows of different stacking aren't told apart.", "search": "The learned potential PET-MAD began 18 scans and 40 guesses with the bonds half made, and refined the lowest, which it also tried at 24 other places. Another learned potential climbed from 32 copies of the lowest tops. DFT tried 3 of the lowest paths, and a lower one may exist. Moves between sites and conformers are taken to be faster than the step. One calculator jumped between all these structures, which is the likely cause of any warning on its trajectory's energy.", "known_errors": ["Against 15 barriers of small molecules on Ru, Rh, Ir and NiAl, derived from measurements (three are those of functionals that match molecular beams, one of them RPBE), the mean absolute error was 0.41 eV (46% of the mean size) in rev-vdW-DF2, 0.50 (55%) in r²SCAN+rVV10, 0.35 (39%) in optB88-vdW and 0.16 (18%) in RPBE. On average rev-vdW-DF2 put the 7 from the gas 0.56 eV (77%) too low, the 5 splittings on the surface 0.29 eV (31%) too low and the 3 recombinations 0.28 eV (22%) too high. In rev-vdW-DF2, 29 differences between them of over 0.2 eV (0.87 on average) were 58% off, and 86% had the right sign. So rev-vdW-DF2 missed our pass mark (0.2 eV and 25%, with differences under 50% off and 85% right in sign). RPBE met it. Trends between faces are barely tested. No measured case had a halogen, a precursor or a large ligand, or was on Mo or a silicide.", "A random 162 steps were searched again on PET-MAD alone, about three times as hard and from another seed. In rev-vdW-DF2 its top was over 0.1 eV lower (about 14% of a typical barrier) in 24, and that much higher in 11. Only 10 of the lower ones were converged saddles that lead to the products, and those were at most 0.5 eV lower.", "As a test of the program alone, VASP made r²SCAN+rVV10 single points on the same structures for 1099 steps of smaller fragments without spin. Its barriers differed from our DFT code's by a mean 0.004 eV (0.6% of their mean size), and by at most 0.03."], "outcome": "The top is a saddle that was converged on DFT's forces, with a negative curvature along its mode. DFT relaxations from its two sides gave the structures before and after it. Those could stop at 0.05 eV/Å, so either may be a shelf and no true minimum.", "top_above_the_reactants_eV": {"rev-vdW-DF2": 0.24, "r²SCAN+rVV10": 0.29, "optB88-vdW": 0.24, "RPBE": 0.29, "range": "0.05 eV, 19% of their mean size (0.05 eV without RPBE)"}, "reaction_energy_eV": {"rev-vdW-DF2": -0.35, "r²SCAN+rVV10": -0.33, "optB88-vdW": -0.36, "RPBE": -0.42, "range": "0.09 eV, 25% of their mean size (0.03 eV without RPBE)", "signs": "agree"}, "rates": {"about": "By transition-state theory, at kT/h over the highest in free energy of the top and the two sides, with no tunnelling, diffusion or count of equivalent paths. Where two fragments meet, a constant is per site, and is to be multiplied by both coverages. The adsorbate's atoms vibrate harmonically on a rigid slab, with imaginary modes and those under 50 cm⁻¹ raised to that, which understates the entropy of what is loosely bound.", "°C": [200, 300, 400], "forward": {"rev-vdW-DF2_zero_point_change_to_the_top_eV": -0.03, "rev-vdW-DF2_prefactor_over_the_top_at_300_°C_per_s": "2.4e+12", "log10_rate_constant_per_s": {"rev-vdW-DF2": [10.1, 10.5, 10.8], "r²SCAN+rVV10": [9.6, 10.1, 10.4], "optB88-vdW": [10.1, 10.5, 10.8], "RPBE": [9.6, 10.1, 10.5], "range": [0.5, 0.4, 0.4], "range_without_RPBE": [0.5, 0.4, 0.4]}}, "backward": {"rev-vdW-DF2_zero_point_change_to_the_top_eV": -0.02, "rev-vdW-DF2_prefactor_over_the_top_at_300_°C_per_s": "2.2e+12", "log10_rate_constant_per_s": {"rev-vdW-DF2": [6.2, 7.3, 8.1], "r²SCAN+rVV10": [5.9, 7.0, 7.8], "optB88-vdW": [6.1, 7.2, 8.0], "RPBE": [5.0, 6.3, 7.2], "range": [1.2, 1.0, 0.9], "range_without_RPBE": [0.3, 0.3, 0.3]}}}, "in_rev-vdW-DF2": {"apart": {"SiClF2*": "Si to 2 Rh; Cl to 1 Si", "F*": "F to 1 Si", "SiClF*": "Si to 2 Rh"}, "along_the_path": {"before": {"eV_against_the_top_on_the_structures_mesh": -0.01, "parting_F1–Si2_Å": 1.82, "bonded": "F to 1 Si; Si to 2 Rh and 1 Si"}, "top": {"eV_against_the_top_on_the_structures_mesh": 0.0, "parting_F1–Si2_Å": 2.0, "bonded": "F to 1 Si; Si to 2 Rh and 1 Si"}, "after": {"eV_against_the_top_on_the_structures_mesh": -0.48, "parting_F1–Si2_Å": 3.37, "bonded": "F to 1 Si; Si to 2 Rh"}}, "at_the_top": {"bonds_to_the_slab_Å": {"F1–Si(s)": [1.79], "Si2–Rh(s)": [2.36, 2.52], "Si2–Si(s)": [2.9]}, "own_bonds_Å": {"F1–Si2": 2.0, "Si2–F3": 1.61, "Si2–Cl4": 2.1}, "bader_charge_e": -0.35, "bader_charges_e": {"F1": -0.89, "Si2": 2.09, "F3": -0.86, "Cl4": -0.7}, "work_function_eV": {"clean": 4.84, "with_it": 5.09}, "d_band_centre_of_the_bonded_atoms_when_clean_eV": -2.06, "largest_move_of_a_slab_atom_Å": 0.14, "wavenumbers_cm-1": "68i 56 85 100 114 188 224 236 299 448 491 831", "structure_Å": "F1 0.00 0.00 1.80; Si2 -0.52 1.89 1.39; F3 0.48 2.64 2.41; Cl4 -2.17 1.62 2.66; Si(s) 0.28 -0.59 0.13; Rh(s) 0.49 1.70 -0.73; Rh(s) -2.08 2.73 -0.40"}}, "run_times": ["a search for a fragment's poses with the learned potential PET-MAD (100 atoms): 391 s on 16 vCPUs (AMD EPYC).", "a search for a step's saddles with the learned potential PET-MAD (100 atoms): 898 s on 16 vCPUs (AMD EPYC).", "rev-vdW-DF2 search for a saddle and its ends in our DFT code, with the learned potential PET-MAD choosing the steps (100 atoms): 2,224 s on 16 vCPUs (AMD EPYC).", "rev-vdW-DF2 relaxation of a slab in our DFT code (96 atoms): 34 s on 16 vCPUs (AMD EPYC).", "rev-vdW-DF2 single point on a slab in our DFT code, with a search for lower electronic states, 3 runs (96 to 100 atoms): 20 to 327 s each on 16 vCPUs (AMD EPYC, Intel Xeon).", "r²SCAN+rVV10 single point on a slab in our DFT code, with a search for lower electronic states, 2 runs (96 to 100 atoms): 98 to 174 s each on 16 vCPUs (AMD EPYC).", "optB88-vdW single point on a slab in our DFT code, with a search for lower electronic states, 2 runs (96 to 100 atoms): 34 s each on 16 vCPUs (AMD EPYC).", "RPBE single point on a slab in our DFT code, with a search for lower electronic states, 2 runs (96 to 100 atoms): 19 to 81 s each on 16 vCPUs (AMD EPYC, Intel Xeon).", "searches for saddles and their ends with a learned potential, and not DFT (100 atoms): 16 s on one shared H100.", "rev-vdW-DF2 force constants of an adsorbate by finite differences in our DFT code (100 atoms): 403 s on 16 vCPUs (AMD EPYC)."]}